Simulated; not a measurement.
{"formula": "C12H12Br2CdN2O2", "space_group": "P-1", "property": "point defect", "of": {"defect": "F on O's site"}, "method": {"name": "DD-RSH-CAM supercell at one k-point, with the atoms held where r²SCAN+rVV10 left them after a search in PBEsol, and corrected for its size", "program": "VASP 6.6.1, with our DFT code for the band gap and the permittivities, and pydefect 0.10.1 for the correction", "known_error": "Seventeen donors' levels were 0.19 eV from measured ones on average, but the six deeper than 0.1 eV were 0.4 off and the worst 1.7."}, "notes": ["Charges from +1 to −1 were calculated, in a supercell of 124 atoms whose images lie 10.7 Å apart. There, at one mean-value k-point, away from Γ, VASP relaxed twelve defect structures with PBEsol, and then, with r²SCAN+rVV10, the best at each charge that the defect held. A relaxation stops, often at its first step in the second functional, once it is predicted to gain under 4 meV more in the first or 8 meV in the second, and that gain is counted. One that runs out of steps may have up to 50 meV left. The size correction (after Kumagai and Oba) uses a static permittivity of 4.1 to 5.9 by axis.", "The remaining notes are on the crystal's structure and ground state.", "The gap in r²SCAN+rVV10 is typically 20 to 30% too narrow, by our tests."], "caution": "Some of these results are doubtful; see the notes after them.", "values": {"host_band_gap_eV": 4.72, "stable_charges": [1, 0, -1], "transition_levels": [{"charges": "+1/0", "above_valence_band_eV": 2.72, "below_conduction_band_eV": 2.0}, {"charges": "0/-1", "above_valence_band_eV": 2.87, "below_conduction_band_eV": 1.85}]}, "structure": {"cell": {"a": 4.011, "b": 7.966, "c": 9.972, "alpha": 83.56, "beta": 83.28, "gamma": 84.32}, "sites": [["N", "2i", 0.0224, 0.2136, 0.7972], ["H", "2i", 0.0359, 0.6003, 0.0653], ["H", "2i", 0.0717, 0.909, 0.6873], ["H", "2i", 0.1689, 0.4154, 0.332], ["H", "2i", 0.1951, 0.5907, 0.7535], ["H", "2i", 0.3896, 0.6125, 0.1505], ["H", "2i", 0.3374, 0.7063, 0.5263], ["Cd", "1a", 0, 0, 0], ["C", "2i", 0.0242, 0.508, 0.7216], ["C", "2i", 0.1151, 0.6182, 0.1634], ["C", "2i", 0.1921, 0.2382, 0.6802], ["C", "2i", 0.264, 0.9472, 0.6072], ["C", "2i", 0.3555, 0.1132, 0.5914], ["C", "2i", 0.409, 0.8349, 0.5164], ["O", "2i", 0.2161, 0.4004, 0.6263], ["Br", "2i", 0.4208, 0.188, 0.1024]], "relaxed_in": "r²SCAN+rVV10", "starting_structure": "a measured one from the Crystallography Open Database"}, "ground_state": {"method": "r²SCAN+rVV10", "program": "our DFT code", "energy_above_hull_meV_per_atom": 217, "magnetic_order": "none"}, "notes_on_the_results": {"notes": ["VASP then ran DD-RSH-CAM on three of the defect's structures and on the perfect cell, with the atoms held. Those are the states that were stable in r²SCAN or might become so, and the hybrid hasn't tested any other charge. The valence-band top is the perfect cell's highest level, moved by r²SCAN's step from its k-point to the true top, and the gap of 4.7 eV is DD-RSH-CAM's by our DFT code. DD-RSH-CAM's share of exact exchange falls from 100% at short range to 30% at long range, which is the inverse of the crystal's electronic permittivity, and is half way between at 0.4 Å.", "As the Fermi level rises through the gap, the defect's charge goes from +1 to 0, then −1. (+1/0) lies 2.72 eV above the valence-band top and 2.00 eV below the conduction-band bottom. (0/−1) lies 2.87 eV above the valence-band top and 1.85 eV below the conduction-band bottom.", "Counting from the valence-band top, the study from r²SCAN+rVV10's energies, in HSE06's gap of 3.5 eV, has (+1/0) at 1.88 eV; (0/−1) at 2.10 eV. That puts (+1/0) 1.60 eV and (0/−1) 1.38 eV below HSE06's conduction-band bottom.", "At a charge of +1, it has 1 C at 1.41 Å, where O had 2 C at 1.35 to 1.45 Å (of which 1 C is now 2.60 Å away), and lies 0.7 Å off the site. At a charge of 0, with one unpaired electron and 56% of the atoms' spin on four C, it has 1 C at 1.42 Å, where O had 2 C at 1.35 to 1.45 Å (of which 1 C is now 2.61 Å away), and lies 0.9 Å off the site, and 2 H atoms have moved 0.8 to 1.0 Å off their sites. At a charge of −1, it has 4 H at 1.84 to 2.21 Å, where O had 2 C at 1.35 to 1.45 Å (of which 2 C are now 2.81 to 3.49 Å away), and lies 2.2 Å off the site, and 2 H atoms have moved 1.2 Å towards the defect's site.", "At a charge of +1, DD-RSH-CAM leaves a force of 1.5 eV/Å, net of any in the perfect cell, on an atom, so that state might gain up to some tenths of an eV by relaxing.", "At a charge of +1 at least one starting structure didn't settle, or rearranged the whole cell, and is left out.", "At a charge of −1 it has moved so far that it is really an interstitial beside a vacancy. Only the nearest neighbours are listed, so longer bonds may be left out.", "The charge 0 is stable by only 0.07 eV, which is within this method's error, so it may not be stable at all. In our tests on nine oxides of Zn, Cd or main-group metals, DD-RSH-CAM's gap was always wider than the measured one, by 0.7 eV on average. So this gap may be too wide, and levels may lie nearer one edge or both than is given."]}, "run_times": {"this_property": ["Our DFT code, r²SCAN DFPT permittivity and Born charges with their ground state (31 atoms, 56 k-points, further k-points of its own for the field's response): 19 s on 16 vCPUs (AMD EPYC).", "Our DFT code, RPA@r²SCAN dielectric matrix at one q-point with its ground state (31 atoms, 2 k-points, 1,307 empty bands, 150 eV screening cutoff): 36 s on 16 vCPUs (Intel Xeon).", "Our DFT code, DD-RSH-CAM single point (31 atoms, 36 k-points): 3.0 min on 16 vCPUs (Intel Xeon).", "Our DFT code, DD-RSH-CAM's screened stand-in single point with band energies (31 atoms, 36 k-points, bands at 2 k-points): 3.9 min on 16 vCPUs (Intel Xeon).", "Our DFT code, r²SCAN single point, 2 runs (31 atoms): 7 s (36 k-points) and 19 s (144 k-points) on 16 vCPUs (AMD EPYC).", "Our DFT code, r²SCAN single point with band energies, 3 runs (31 atoms, 36 k-points): from 6 s (bands at 15 k-points) to 15 s (bands at 114 k-points) on 16 vCPUs (AMD EPYC), summing to 30 s.", "Our DFT code, HSE06 single point with band energies (31 atoms, 36 k-points, bands at 2 k-points): 3.4 min on 16 vCPUs (AMD EPYC).", "Our DFT code, r²SCAN single point with band energies (31 atoms, 64 k-points, bands at 4 k-points): 8 s on 16 vCPUs (AMD EPYC).", "Our DFT code, r²SCAN DFPT Γ-point phonons, permittivity and Born charges with their ground state (31 atoms, 56 k-points, further k-points of its own for the field's response): 85 s on 16 vCPUs (AMD EPYC).", "pydefect, finite-size charge corrections, 16 runs: 2 to 3 s each on 4 vCPUs (AMD EPYC), summing to 41 s.", "Its runs, timed or not, include those on the perfect crystal, and the semilocal search for the defect's structures."]}}